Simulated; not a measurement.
{"formula": "Zr6CuBi2", "space_group": "P-62m", "property": "optical response and colour of a metal", "method": {"name": "r²SCAN", "program": "dft", "known_error": "In our tests on 21 metals, its reflectance near 633 nm missed the measured one by 4 percentage points in the median, but by 19 to 28 in copper, TiN and AuAl₂, and in an earlier test by 38 in VN."}, "notes": ["The spectrum is that of independent particles, without local fields or spin–orbit coupling. The free electrons' damping isn't calculated, but taken as 0.1 eV. The transitions between bands are smeared by 0.1 eV, and their lifetimes, which would smooth peaks and dips, are left out.", "A reflectance is a flat surface's at normal incidence, and the colour is that of its mirror reflection in daylight. They and ε are means over polarisations. The film is free-standing and has that mean ε, and the sunlight is AM1.5G. The sphere is far smaller than the wavelength, and a value for a range is a mean over photon energy. The dip is the lowest clear local minimum from 390 to 750 nm, and its place is only rough.", "The lowest plasmon is taken as the first energy at which ε₁ rises through zero with an ε₂ under 2, or under 5 if that zero is sharp. The strongest peak of energy loss can lie far higher. Over 8 eV ε₁ often grazes zero, so the plasmon can be many eV wide, and another zero could have counted. Its energy hasn't been tested against measurement."], "structure": {"cell": {"a": 7.821, "c": 3.814}, "sites": [["Zr", "3f", 0.3964, 0, 0], ["Zr", "3g", 0.7632, 0, 0.5], ["Cu", "1a", 0, 0, 0], ["Bi", "2d", "1/3", "2/3", 0.5]], "relaxed_in": "r²SCAN", "starting_structure": "a calculated one from the Materials Project"}, "values": {"unscreened_plasma_energy_of_free_electrons_eV": 2.76, "least_unscreened_plasma_energy_over_polarisations_eV": 1.69, "polarisation_of_plasmon_and_onset": "along c", "lowest_plasmon_eV": 16.49, "interband_onset_eV": null, "reflectance_percent": {"450 nm": 47, "550 nm": 50, "633 nm": 51, "650 nm": 49}, "permittivity_at_633_nm": {"ε1": 6.8, "ε2": 21}, "dip_in_reflectance": {"wavelength_nm": 670, "reflectance_percent": 49}, "interband_ε2": {"0.5 eV": 40, "0.75 eV": 30, "1 eV": 31, "1.25 eV": 27, "1.5 eV": 26, "2 eV": 22, "3 eV": 13, "5 eV": 9.6}, "colour_CIELAB": {"L*": 76, "a*": 1, "b*": 4, "C*": 4}, "sunlight_absorbed_by_an_opaque_piece_percent": 48, "daylight_through_a_10_nm_film_percent": 24, "width_of_hyperbolic_range_eV": 0.0, "absorption_of_a_small_sphere_in_water_um2_per_um3": {"400 to 700 nm": 14, "700 to 1350 nm": 5.0}, "mean_interband_ε2_from_800_to_2500_nm": 29}, "ground_state": {"method": "r²SCAN", "program": "dft", "energy_above_hull_meV_per_atom": 0, "magnetic_order": "none"}, "notes_on_the_results": {"notes": ["The free electrons' plasma energy is 2.76 eV (1.7 across c and 4.1 along c). The plasmon is given for light polarised along c, where the crystal conducts best. That polarisation's ε₁ first rises through zero at 0.82 eV, but with an ε₂ of 22 that is too damped to count as a plasmon. The lowest zero that is sharp, or has little loss, is the plasmon at 16.49 eV.", "Up to 8 eV, the mean ε₂ of the transitions between bands has a local peak of 16 at 3.9 eV. For light polarised along c, the ε₂ of the transitions between bands is already over 1 at 0.3 eV, the lowest energy that is looked at, so no onset is given. A clear window, in which it stays under 1 just above the plasmon, is looked for only where the plasmon lies under 5 eV.", "The absorption of a small sphere of it in water has no strong, clear peak between 0.5 and 5 eV, but rises to 51 μm² per μm³ by 5 eV. The sphere's plasmon needs ε₁ near −3.5 and a small ε₂.", "From 0.3 eV, the lowest energy that is looked at, to 0.81 eV, ε₁ is negative for one polarisation and positive for another, and that is the widest of several such stretches. But to count as hyperbolic it has to be larger in size than ε₂ in both, and no such range is 0.05 eV wide. Within that stretch it comes nearest at 0.36 eV, where ε is 31 + 57i across c and −98 + 55i along c."]}, "run_times": {"this_property": ["r²SCAN single point with independent-particle optics (9 atoms, 432 k-points, 88 empty bands): 9.8 min on 4 vCPUs (AMD EPYC)."]}}